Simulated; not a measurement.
{"formula": "GaNbO4", "space_group": "I-4", "property": "quasiparticle band gap", "method": {"name": "G₀W₀ from r²SCAN, without phonons or spin–orbit coupling, but for the values that name the coupling", "program": "dft", "known_error": "In our tests on 47 oxides of early transition metals, G₀W₀ from r²SCAN was nearly always too wide: by 0.3 eV on average against ten band gaps, and by 1.2 against 37 edges of absorption. With Ti, V or Cr that is probably partly because our basis is incomplete."}, "notes": ["For the gap with spin–orbit coupling, each band edge is moved as the coupling moves it in r²SCAN.", "Excitons absorb light below this gap: by some tens of meV in a covalent semiconductor, by up to several tenths of an eV in an oxide, and by 1 to 4 eV where molecular ions or separate groups, such as NO₂⁻ or VO₄³⁻, hold them.", "The DFT code gives the quasiparticle levels, and our own scripts extrapolate them in plane waves and k-points and interpolate them onto a denser mesh of k-points.", "Coordinates of k are in the reciprocal axes of the conventional cell."], "caution": "Some of these results are doubtful; see the notes after them.", "values": {"band_gap_eV": 7.68, "gap_type": "direct, or nearly so", "valence_top_at": "Γ", "conduction_bottom_at": "Γ", "least_direct_gap_eV": 7.68, "numerical_error_eV": 0.1, "quasiparticle_weight_at_valence_top": 0.76, "quasiparticle_weight_at_conduction_bottom": 0.87, "gap_between_the_same_states_in_r²SCAN_eV": 5.65, "gap_between_the_same_states_with_bare_exchange_eV": 14.1, "band_gap_with_spin_orbit_eV": 7.68, "least_direct_gap_with_spin_orbit_eV": 7.68}, "structure": {"cell": {"a": 5.783, "c": 8.394}, "sites": [["Ga", "2a", 0, 0, 0], ["Nb", "2c", 0, 0.5, 0.25], ["O", "8g", 0.0657, 0.2484, 0.1245]], "relaxed_in": "r²SCAN+rVV10", "starting_structure": "a calculated one from the Alexandria database"}, "ground_state": {"method": "r²SCAN+rVV10", "program": "dft", "energy_above_hull_meV_per_atom": 209, "band_gap_eV": 5.5, "magnetic_order": "none"}, "notes_on_the_results": {"notes": ["G₀W₀ starts from r²SCAN without rVV10, whose gap on this structure is 5.55 eV.", "Other k-points, in another valley or along a flat band, lie so near an edge in energy that whether the gap is direct is too close to tell. Taken at face value, the valence band is 0.03 eV lower at the zone-boundary point k = (0.5, 0, 0.5) than at Γ.", "In r²SCAN, G₀W₀'s two edge states lie 0.10 eV farther apart than r²SCAN's own band edges.", "On 27 k-points, with the screening and the empty bands cut off at 100 eV, G₀W₀'s gap is an unconverged 7.04 eV. Extrapolating the mesh, from 16 and 27 points, changes that by 0.00 eV. Extrapolating the basis, by runs with harder PAW files and cutoffs of up to 260 eV on a coarser mesh, and by a remainder that is fitted to higher cutoffs in small cells, changes it by +0.64 eV. The numerical error is about ±0.10 eV, mostly from the basis.", "Leaving out phonons usually makes so wide a gap wider than the real one, but G₀W₀ itself can fall short here, and the two errors then partly cancel: against measured gaps with the phonons' narrowing removed, G₀W₀ from r²SCAN was 0.3 eV too narrow in MgO and 0.9 in LiF.", "Spin–orbit coupling changes r²SCAN's gap by under 0.02 eV.", "The remaining notes are on the crystal's structure and ground state.", "The crystal lies 209 meV per atom above another structure of this formula, one built by analogy with a form of InNbO₄, in space group P2/c.", "Another structure of this formula, one from the Materials Project in space group C2/m, lies 188 meV per atom below the crystal."]}, "run_times": {"this_property": ["G₀W₀@r²SCAN quasiparticle energies with their ground state, 6 runs (6 atoms): from 4 s (4 k-points, 344 bands, 100 eV screening cutoff) to 21 s (4 k-points, 1,365 bands, 260 eV screening cutoff) on 4 vCPUs (AMD EPYC), summing to 59 s.", "r²SCAN+rVV10 single point with band energies (6 atoms, 4×4×4 k-mesh, bands at 7 k-points): 3 s on 4 vCPUs (AMD EPYC).", "r²SCAN single point, 2 runs (6 atoms): 5 s (4×4×4 k-mesh) and 10 s (300 k-points) on 4 vCPUs (AMD EPYC).", "r²SCAN single point with band energies, 3 runs (6 atoms, 4×4×4 k-mesh): from 6 s (bands at 6 k-points) to 11 s (bands at 75 k-points) on 4 vCPUs (AMD EPYC), summing to 24 s.", "r²SCAN+SOC single point with band energies (6 atoms, 4×4×4 k-mesh, with a search for the band edges over many further k-points): 6 s on 16 vCPUs (Intel Xeon).", "Together these used 8.3 vCPU-minutes."]}}